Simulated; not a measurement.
{"formula": "La3AuC", "space_group": "C2/m", "property": "Mössbauer parameters", "of": {"nucleus": "197Au"}, "method": {"name": "r²SCAN", "program": "dft", "known_error": "Those of linear gold(I) were 11 to 38% too small, and those of square-planar gold(III) up to 1.9 mm/s off, most of all where the measured one is near zero. These runs use the DFT code's usual PAW data, as the ground state did."}, "notes": ["The hyperfine field rests on the calculated magnetic order, leaves out its orbital and dipolar parts, which can be as large, and isn't given as a value. It has hardly been tested at this nucleus, and may be several times off.", "Spin–orbit coupling is left out, which can move the gradients at and beside Au. In our tests it moved some heavy elements' by next to nothing, and Bi's in Bi₂Se₃ by over half.", "The gradients are those of the magnetic state, whose order, uneven filling of the orbitals or slight distortion can give a site a gradient or an asymmetry that the structure's symmetry forbids.", "The line was fitted to shifts from −1.47 to +2.45 mm/s, so one outside that range may be further off."], "caution": "The crystal's structure or ground state is in some doubt; see the notes after the results.", "values": {"sites": {"Au": {"isomer_shift_mm_per_s": null, "quadrupole_splitting_mm_per_s": -2.61, "Vzz_1e21_V_per_m2": -24.3, "asymmetry": 0.23, "Vzz_axis": "at 74° to its shortest bond (to La)", "contact_hyperfine_field_T": null}}}, "structure": {"cell": {"a": 14.744, "b": 3.907, "c": 9.541, "beta": 93.89}, "sites": [["La", "4i", 0.0438, 0, 0.2071], ["La", "4i", 0.2443, 0, 0.8124], ["La", "4i", 0.3541, 0, 0.4835], ["Au", "4i", 0.4006, 0, 0.0571], ["C", "4i", 0.197, 0, 0.3462]], "relaxed_in": "r²SCAN", "starting_structure": "a calculated one from the Alexandria database"}, "ground_state": {"method": "r²SCAN", "program": "dft", "energy_above_hull_meV_per_atom": 40, "magnetic_order": "antiferromagnetic"}, "notes_on_the_results": {"notes": ["The parameters are for atoms at rest. Velocities are for the γ ray of 77.3 keV. The splitting has the sign of eQVzz, for the ground level's tabulated quadrupole moment Q of +547 mb (Stone, IAEA, INDC(NDS)-0833, 2021).", "At Au the isomer shift comes out as +7.44 mm/s.", "At Au the calculation gives a contact hyperfine field of size 6.2 T.", "By Löwdin's projections in the DFT code, Au's d orbitals hold 9.60 electrons, and dxy + dx²−y² − (dxz + dyz)/2 − dz² is +0.01, with z along the axis of Vzz. These counts move charge from anions to cations, so they compare only between sites with like neighbours, and to about 0.03 electron. A positive imbalance makes Vzz more positive, but uneven p orbitals, which aren't counted, often outweigh it.", "The isomer shift is against a source in Pt, from the density at the nucleus by a straight line that is fitted to the measured shifts of 12 sites. It misses those by nearly a fifth of their range, so the shift isn't given as a value.", "The remaining notes are on the crystal's structure and ground state.", "Only some starts reach its moments, and DFT often gives such a metal moments that the real one lacks, so this one's may not be real."]}, "run_times": {"this_property": ["r²SCAN single point with electric field gradients (20 atoms, 432 k-points, spin-polarised): 8.9 min on 16 vCPUs (Intel Xeon).", "r²SCAN single point with electric field gradients on a coarser k-mesh as a check (20 atoms, 225 k-points, spin-polarised): 2.9 min on 16 vCPUs (Intel Xeon).", "r²SCAN single point (20 atoms, 216 k-points, spin-polarised): 3.3 min on 16 vCPUs (Intel Xeon).", "Together these used 4.0 vCPU-hours."]}}